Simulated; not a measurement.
{"formula": "Be2Si2AsP3", "space_group": "C2", "property": "point defect", "of": {"defect": "O on As's site"}, "method": {"name": "r²SCAN supercell at one k-point, searched from several starting structures in PBEsol, corrected for its size, and set against HSE06's band edges", "program": "VASP 6.6.1, with our DFT code for the band edges and the permittivity, and pydefect 0.10.1 for the correction", "known_error": "Twenty donors' levels were 0.15 eV from measured ones on average, but the seven deeper than 0.1 eV were 0.4 off and the worst 1.4; formation energies were 0.5 eV off for Schottky and Frenkel pairs, nearly all in halides, and a like calculation of neutral oxygen vacancies was 0.8 eV off."}, "notes": ["Charges from +1 to −1 were calculated, in a supercell of 48 atoms whose images lie 9.7 Å apart. There, at one mean-value k-point, away from Γ, VASP relaxed eleven defect structures with PBEsol, and then, with r²SCAN, the best at each charge that the defect held. A relaxation stops, often at its first step in the second functional, once it is predicted to gain under 4 meV more in the first or 8 meV in the second, and that gain is counted. One that runs out of steps may have up to 50 meV left. The size correction (after Kumagai and Oba) uses a static permittivity of 9.9 to 10.3 by axis.", "O₂ is taken as no richer than at 1000 K and 1 bar, and all else is at 0 K.", "The remaining notes are on the crystal's structure and ground state.", "The gap in r²SCAN is typically 20 to 30% too narrow, by our tests."], "caution": "Some of these results are doubtful; see the notes after them.", "values": {"host_band_gap_eV": 1.68, "stable_charges": [1, 0, -1], "transition_levels": [{"charges": "+1/0", "above_valence_band_eV": 1.34, "below_conduction_band_eV": 0.34}, {"charges": "0/-1", "above_valence_band_eV": 1.45, "below_conduction_band_eV": 0.23}], "formation_energy_with_fermi_level_at_valence_band_top_eV": {"+1": 2.14, "0": 3.48, "-1": 4.93}, "formation_energy_with_fermi_level_in_mid_gap_eV": 2.98, "growth_for_these_energies": {"favours_the_defect": "most", "chemical_potentials_from_elements_at_0_K_eV": {"O": -5.11, "As": -0.09}, "in_equilibrium_with": ["solid BeSiAs₂ from the Materials Project", "solid SiAs (structure by analogy)", "solid BeO from the Materials Project"]}, "unpaired_electrons": {"+1": 0, "0": 1, "-1": 0}, "capture_of_a_carrier": {"charge_before": 0, "captures": "hole", "zero_phonon_line_eV": 1.34, "relaxation_energy_eV": 1.06, "mean_phonon_energy_meV": 24, "huang_rhys_factor": 44.0, "classical_barrier_to_nonradiative_capture_eV": 0.02, "emission_peak_if_radiative_eV": null, "emission_width_at_300_K_eV": null}}, "structure": {"cell": {"a": 11.519, "b": 5.168, "c": 5.174, "beta": 116.53}, "sites": [["Be", "4c", 0.128, 0, 0.8702], ["Si", "4c", 0.1268, 0.4867, 0.3824], ["As", "2a", 0, 0.761, 0], ["P", "2b", 0, 0.2283, 0.5], ["P", "4c", 0.25, 0.2424, 0.2379]], "relaxed_in": "r²SCAN", "starting_structure": "a calculated one from the Open Quantum Materials Database"}, "ground_state": {"method": "r²SCAN", "program": "our DFT code", "energy_above_hull_meV_per_atom": 4, "magnetic_order": "none"}, "notes_on_the_results": {"notes": ["Aligned by the mean electrostatic potential, HSE06's valence-band top lies 0.31 eV below r²SCAN's, and its conduction-band bottom 0.08 eV above r²SCAN's, whose gap is 1.29 eV with the supercell's settings. Unless it is said below, a deep level stays put while those edges move, so its depth changes by that edge's shift.", "At a charge of +1, it has 2 Si at 1.71 Å, where As had 2 Be at 2.24 Å and 2 Si at 2.34 Å (of which 2 Be are now 3.06 to 3.09 Å away), and lies 0.8 Å off the site. At a charge of 0, with one unpaired electron and 55% of the atoms' spin on one Si, it has 2 Be at 1.72 Å and 1 Si at 1.75 Å, where As had 2 Be at 2.24 Å and 2 Si at 2.34 Å (of which 1 Si is now 2.99 Å away), and lies 0.6 Å off the site. At a charge of −1, it has 2 Be at 1.69 Å and 1 Si at 1.74 Å, where As had 2 Be at 2.24 Å and 2 Si at 2.34 Å (of which 1 Si is now 2.93 Å away), and lies 0.7 Å off the site.", "These energies put the crystal 4 meV per atom above its competing phases of other formulas, which is within the functional's error, so it is taken as level with them, which narrows the chemical potentials' range or fixes them.", "At a charge of 0 the defect can capture a hole from the valence-band top, which frees 1.34 eV. The atoms then move, by 7.1 amu^½ Å in mass-weighted distance, and give 1.06 eV to phonons, so the emission peaks at 0.27 eV. Of that relaxation, 0.03 eV is the correction for the cell's size, mostly for the ions' polarisation beyond it. The motion and its forces are only those within the cell. By the forces that set off that motion, the phonons' mean energy is 24 meV, and so the Huang–Rhys factor is 44. That makes the band 0.38 eV wide at half its height in the cold, and 0.57 eV at 300 K. The two states' parabolas cross 0.02 eV up, which is the classical barrier to capture without light. Any error in HSE06's gap passes into these energies. Stiff modes rule the phonons' mean energy, so the Huang–Rhys factor is a lower bound. By these energies so much of what the capture frees goes to phonons that it would hardly give light, so its peak and width are only for information. In our tests in GaN, this method's emission peaks were 0.15 to 0.9 eV too low.", "The charge 0 is stable by only 0.06 eV, which is within this method's error, so it may not be stable at all. Only the nearest neighbours are listed, so longer bonds may be left out."]}, "run_times": {"this_property": ["Our DFT code, r²SCAN single point (8 atoms, 75 k-points): 9 s on 4 vCPUs (AMD EPYC).", "Our DFT code, HSE06 single point with band energies (8 atoms, 128 k-points, bands at 1 k-point): 62 s on 16 vCPUs (AMD EPYC).", "Our DFT code, r²SCAN single point with band energies (8 atoms, 128 k-points, bands at 4 k-points): 11 s on 4 vCPUs (AMD EPYC).", "Our DFT code, r²SCAN DFPT Γ-point phonons, permittivity and Born charges with their ground state (8 atoms, 144 k-points, 9×9×9 k-mesh for the density and further k-points of its own for the field's response): 47 s on 16 vCPUs (AMD EPYC).", "pydefect, finite-size charge corrections, 12 runs: 2 to 4 s each on 4 vCPUs (AMD EPYC), summing to 34 s.", "Its runs, timed or not, include those on the perfect crystal, and any on an element, but not those behind its hull of competing phases."]}}